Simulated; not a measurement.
{"fragment": "Al(C2H5)Cl", "formula": "AlC2H5Cl", "face": "RuAl(100)", "about": "Part of a network of reactions for the thermal atomic layer deposition of RuAl on itself. The slab was cut from the crystal at rev-vdW-DF2's lattice (a = 2.993 Å), and is 8.8 Å thick, with its lowest 57% of atoms held and Al outermost. In rev-vdW-DF2 it had the lowest surface energy of 8 endings of 5 low-index faces that aren't polar, each in its smallest cell, at chemical potentials midway between those of the film's equilibria with its two neighbouring solids. In rev-vdW-DF2's tests of this slab with Cl, CO and an adatom, a finer k-mesh than the energies' moved an energy of adsorption by up to 0.02 eV (0.9%), a wider cell (where the site was the same) by 0.02 eV (0.9%), and more held layers by 0.02 eV (1.2%), where the percentages are of those energies' mean size.", "method": "Plane-wave PAW DFT. rev-vdW-DF2 made the structures and vibrations, from starts that learned potentials proposed, and r²SCAN+rVV10, optB88-vdW and RPBE are single points on those structures. optB88-vdW is close kin to rev-vdW-DF2, so their agreement shows little, and RPBE has no dispersion, so it binds large fragments too weakly. A star marks what is adsorbed. Each fragment is alone in its cell on a clean face, where a film that grows is crowded and rough. Energies are electronic, with no zero-point energy unless they say so. The slab is Al48Ru36, with its lowest 48 atoms held, in a cell of 1.07 nm² by 27.5 Å, with a dipole correction. Its k-mesh is 2×2 shifted for structures and 3×3 for energies, which are extrapolated from a Gaussian smearing of 0.2 eV. Each energy had a search for lower electronic states. rev-vdW-DF2's also tested for a magnet, and the other methods have spin only where it found one. Free molecules and solids were relaxed in rev-vdW-DF2 too, in cells and meshes of their own, and each method has one cutoff for them and the slab. Atoms count as bonded within 1.22 times the sum of their covalent radii plus 0.1 Å, and hollows of different stacking aren't told apart. Wavenumbers are with the slab held still, so by the reduced mass the stretch of a bond to one of its atoms is too low, by up to about half where that atom is much the lighter.", "search": "The learned potential PET-MAD relaxed 112 starts, which were made by docking it at random sites. It then tried 64 changes to the lowest. Another learned potential relaxed 144 more starts. DFT relaxed 5 of the proposed structures.", "known_errors": ["Against 9 binding energies of H, O and small molecules on Ru, Rh and Ir, derived from measurements, the mean absolute error was 0.33 eV (29% of the mean size) in rev-vdW-DF2, 0.49 (43%) in r²SCAN+rVV10, 0.33 (29%) in optB88-vdW and 0.29 (25%) in RPBE. In rev-vdW-DF2, all of them were too strong. RPBE's error is mostly that of NH₃ and two alkanes, which it binds too weakly or not at all. In rev-vdW-DF2, 7 differences between them of over 0.2 eV (0.61 on average) were 25% off, and 100% had the right sign. So rev-vdW-DF2 missed our pass mark (0.2 eV and 25%, with differences under 50% off and 85% right in sign). Trends between faces are barely tested. No measured case had a halogen, a precursor or a large ligand, or was on Mo or a compound.", "In all 26 whole reactions that were checked against tabulated enthalpies (of metal halides, carbonyls and RuO₄), all four methods put the way from the gaseous precursor to the film too far uphill, by a mean 1.6 to 1.9 eV a molecule (47% to 57% of the mean size). Their spread doesn't show this error, and how it's shared among the steps is unknown.", "A random 75 early fragments were searched again, about three times as hard and from another seed. In rev-vdW-DF2 that found a state over 0.1 eV lower (3% of a mean formation energy) in 6 of them, by at most 0.8 eV. The larger ones among them had had about 50 to 65 starts on PET-MAD, where later ones have 112."], "formation_energy_eV": {"reaction": "Al(solid) + 2 CH4(g) + HCl(g) → Al(C2H5)Cl* + 2 H2(g)", "rev-vdW-DF2": -0.59, "r²SCAN+rVV10": -0.49, "optB88-vdW": -0.83, "RPBE": 0.22, "range": "1.05 eV, 197% of their mean size (0.34 eV without RPBE)", "signs": "differ, but only by RPBE's"}, "in_rev-vdW-DF2": {"bonded": "Al to 4 Al and 1 Ru; Cl to 1 Al", "bonds_to_the_slab_Å": {"Al1–Ru(s)": [2.43], "Al1–Al(s)": [2.81, 2.84, 2.86, 2.86], "Cl9–Al(s)": [2.46]}, "own_bonds_Å": {"Al1–C2": 1.98, "C2–H3": 1.11, "C2–H4": 1.1, "C2–C5": 1.54, "C5–H6": 1.1, "C5–H7": 1.1, "C5–H8": 1.1, "Al1–Cl9": 2.31}, "bader_charge_e": 0.28, "bader_charges_e": {"Al1": 1.9, "C2": -0.66, "H3": -0.03, "H4": -0.01, "C5": 0.03, "H6": -0.01, "H7": -0.01, "H8": -0.03, "Cl9": -0.89}, "work_function_eV": {"clean": 3.36, "with_it": 3.6}, "d_band_centre_of_the_bonded_atoms_when_clean_eV": -1.24, "largest_move_of_a_slab_atom_Å": 0.57, "wavenumbers_cm-1": "40 48 71 83 116 138 169 199 229 282 347 588 602 894 928 967 1166 1205 1359 1387 1442 1454 2896 2910 2939 2966 2983", "poses_and_their_eV_above_it_on_the_structures_mesh": [["Al to 4 Al and 1 Ru; Cl to 1 Al", 0.0], ["Al to 4 Al and 1 Ru; C to 1 Al; Cl to 1 Al", 0.22]], "structure_Å": "Al1 0.00 0.00 1.74; C2 -1.14 -0.41 3.31; H3 -2.21 -0.36 3.03; H4 -0.98 0.37 4.07; C5 -0.82 -1.80 3.90; H6 0.23 -1.88 4.21; H7 -1.44 -2.02 4.79; H8 -1.01 -2.60 3.17; Cl9 2.10 0.40 2.63; Ru(s) 0.02 -0.01 -0.69; Al(s) -0.43 2.25 0.07; Al(s) -2.24 -0.47 0.03; Al(s) 0.47 -2.27 0.06; Al(s) 2.29 0.45 0.18"}, "run_times": ["a search for a fragment's poses with the learned potential PET-MAD (93 atoms): 549 s on 16 vCPUs (AMD EPYC).", "relaxations with a learned potential, and not DFT (93 atoms): 25 s on one shared H100.", "rev-vdW-DF2 relaxation of a slab, 6 runs (84 to 93 atoms): 28 to 858 s each on 16 vCPUs (AMD EPYC, Intel Xeon).", "rev-vdW-DF2 single point on a slab, with a search for lower electronic states, 3 runs (84 to 93 atoms): 16 to 1,522 s each on 16 vCPUs (AMD EPYC, Intel Xeon).", "r²SCAN+rVV10 single point on a slab, with a search for lower electronic states, 2 runs (84 to 93 atoms): 104 to 105 s each on 16 vCPUs (AMD EPYC).", "optB88-vdW single point on a slab, with a search for lower electronic states, 2 runs (84 to 93 atoms): 30 to 65 s each on 16 vCPUs (AMD EPYC).", "RPBE single point on a slab, with a search for lower electronic states, 2 runs (84 to 93 atoms): 25 to 175 s each on 16 vCPUs (AMD EPYC, Intel Xeon).", "rev-vdW-DF2 force constants of an adsorbate by finite differences in the DFT code, 2 runs (93 atoms): 375 to 757 s each on 16 vCPUs (AMD EPYC, Intel Xeon)."]}